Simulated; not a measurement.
{"formula": "Sr2Ca3Bi2Cu4O12", "space_group": "I4/mmm", "property": "magnetic ground state among collinear orders", "method": {"name": "r²SCAN", "program": "dft", "known_error": "On oxides and halides that come out as metals without a U in our tests, it told rightly whether a magnet has a net moment or is an antiferromagnet in 25 of 44, and gave moments to 32 of 38 that have no magnetic order. Its competing phases and elements may have used any of our builds. Put on one zero, their energies agreed within 0.13 meV per atom in nine of ten, but about one magnetic run in fifty ended in another state."}, "notes": ["The moments are spins alone, and a site's is that within a sphere whose radius is about 0.4 of its atom's shortest bond.", "A label such as Cu1 counts that element's sites, in the structure's order.", "The values with spin–orbit coupling rest on a further run, with no atom moved and the spins started along c. All the others leave it out.", "r²SCAN binds monovalent Cu in oxides too weakly against divalent Cu and the metal, by about 0.1 eV for each Cu atom in our test against measurement. So it makes Cu₂O unstable against CuO and Cu, though the real one is stable.", "Without a U, r²SCAN can turn an insulating oxide or halide with moments into a metal.", "r²SCAN can give a metal moments that are too large, or that the real one lacks, and can choose the wrong order."], "caution": "Some of these results are doubtful; see the notes after them.", "values": {"magnetic_order": "antiferromagnetic", "kind_of_order_is_decided_in_this_method": true, "net_moment_μB_per_formula_unit": 0.0, "site_moments_μB": {"Cu1": [0.38, -0.38], "Cu2": [0.42, -0.42]}, "with_spin_orbit": {"sizes_of_spin_moments_μB": {"Cu": 0.39}}, "without_it_on_the_same_k_points": {"sizes_of_spin_moments_μB": {"Cu": 0.4}}, "list_of_orders": [{"order": "the ground state's order (spins opposed in all of the Cu1–Cu2 pairs at 3.14 Å, all of the Cu2–Cu2 pairs at 3.20 Å, all of the Cu1–Cu1 pairs at 3.76 Å and all of the Cu2–Cu2 pairs at 3.76 Å)", "energy_meV_per_magnetic_atom": -41}, {"order": "spins opposed in all of the Cu1–Cu2 pairs at 3.14 Å, none of the Cu2–Cu2 pairs at 3.20 Å, all of the Cu1–Cu1 pairs at 3.76 Å and all of the Cu2–Cu2 pairs at 3.76 Å", "energy_meV_per_magnetic_atom": -40}, {"order": "spins opposed in none of the Cu1–Cu2 pairs at 3.14 Å, all of the Cu2–Cu2 pairs at 3.20 Å, all of the Cu1–Cu1 pairs at 3.76 Å and all of the Cu2–Cu2 pairs at 3.76 Å", "energy_meV_per_magnetic_atom": -38}, {"order": "no moments", "energy_meV_per_magnetic_atom": 0}]}, "structure": {"cell": {"a": 3.767, "c": 43.773}, "sites": [["Sr", "4e", 0, 0, 0.1498], ["Ca", "2a", 0, 0, 0], ["Ca", "4e", 0, 0, 0.0732], ["Bi", "4e", 0, 0, 0.2862], ["Cu", "4e", 0, 0, 0.3919], ["Cu", "4e", 0, 0, 0.4635], ["O", "4e", 0, 0, 0.2122], ["O", "4e", 0, 0, 0.3325], ["O", "8g", 0, 0.5, 0.0363], ["O", "8g", 0, 0.5, 0.1087]], "relaxed_in": "r²SCAN", "starting_structure": "a calculated one from the Materials Project"}, "ground_state": {"method": "r²SCAN", "program": "dft", "energy_above_hull_meV_per_atom": 71}, "notes_on_the_results": {"notes": ["By their coarse meshes of k-points, the list's energies can be several meV off.", "Spins are opposed in all of the Cu1–Cu2 pairs at 3.13 Å and in all of the Cu2–Cu2 pairs at 3.20 Å. The pairs that O bridges at over 140° are Cu–O–Cu at 3.77 Å (178 to 179°), all opposed.", "This is the lowest state found from 21 collinear starts. The list's distances and energies, per Cu, are from rougher runs with fewer k-points, on the structure relaxed from parallel spins. With the two compared states relaxed and with the full k-points, this state lies 27 meV per Cu below the state without moments. The list leaves out further states, from −36 up."]}}